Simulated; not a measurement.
{"formula": "Dy2O2(CN2)", "space_group": "P-3m1", "property": "Seebeck coefficient against doping and temperature", "of": {"carriers": "electrons"}, "method": {"name": "Boltzmann equation at a constant relaxation time, on r²SCAN's bands with spin–orbit coupling", "program": "VASP 6.6.1 and BoltzTraP2 26.3.1", "known_error": "In our only tests with gaps over 1 eV in r²SCAN, on three oxides and TiCoSb, whose gaps reach 2.2 eV, it fell short of all 14 measured coefficients, typically by a third. Our checks add no k-points between the lines that a note describes, so a value can occasionally be off by several times what they show, above all where many bands cross near an edge, as in a supercell."}, "notes": ["The bands are VASP's, with its own PAW files, since our DFT code can't give spin–orbit coupling with the PAW files that we made to hold 4f in the core. So their gap without the coupling can differ from the ground state's.", "Each mass is that of one parabolic band with as many electrons and the same conductivity or Seebeck coefficient.", "The values without an axis are for grains of all orientations side by side.", "While one sign of carrier conducts, the coefficient depends on how the relaxation time changes with energy, and not on its length. The second set of values has scattering in proportion to the density of states, which in doped crystals missed measurements by more, nearly always falling short, and sometimes had the wrong sign.", "Doping only moves the Fermi level in the static crystal's bands, which is crude at 10²¹ per cm³. Phonon drag and polarons are left out, and whether the crystal can be so doped or so heated isn't calculated.", "The remaining notes are on the crystal's structure and ground state.", "Dy is calculated as trivalent, with its 4f electrons held in the core, so their moment and levels are left out. Its PAW file is pslibrary's, regenerated with an added f projector that was set by agreement with VASP.", "The gap in r²SCAN is usually too narrow, but the 4f levels that are left out, above all Pr's and Tb's, can really lie inside a wide gap, and make the real one narrower still."], "values": {"net_doping_per_cm3": [1e+18, 1e+19, 1e+20, 1e+21], "seebeck_coefficient_microvolt_per_K": {"300 K": [-458, -264, -102, -52], "600 K": [-561, -365, -186, -92], "900 K": [-640, -442, -256, -125]}, "seebeck_coefficient_with_scattering_by_density_of_states_microvolt_per_K": {"300 K": [-407, -215, -61, 18], "600 K": [-493, -297, -115, 1], "900 K": [-549, -352, -162, -24]}, "seebeck_coefficient_by_axis_microvolt_per_K": {"a": {"300 K": [-460, -266, -106, -55], "600 K": [-568, -372, -193, -96], "900 K": [-648, -451, -264, -129]}, "c": {"300 K": [-448, -253, -85, -24], "600 K": [-529, -332, -146, -43], "900 K": [-587, -389, -200, -76]}}, "conductivity_over_relaxation_time_1e18_per_ohm_m_s": {"300 K": [0.038, 0.37, 3.5, 25], "600 K": [0.034, 0.34, 3.3, 24], "900 K": [0.03, 0.3, 2.9, 22]}, "conductivity_over_relaxation_time_by_axis_1e18_per_ohm_m_s": {"a": {"300 K": [0.046, 0.45, 4.4, 35], "600 K": [0.043, 0.43, 4.2, 34], "900 K": [0.039, 0.39, 3.8, 31]}, "c": {"300 K": [0.022, 0.22, 1.8, 5.6], "600 K": [0.017, 0.17, 1.5, 5.3], "900 K": [0.012, 0.12, 1.1, 4.9]}}, "fermi_level_above_the_conduction_band_bottom_eV": {"300 K": [-0.07, -0.01, 0.09, 0.32], "600 K": [-0.2, -0.08, 0.06, 0.3], "900 K": [-0.37, -0.19, 0.01, 0.27]}, "conductivity_mass_in_electron_masses": {"300 K": [0.75, 0.75, 0.8, 1.1], "600 K": [0.82, 0.82, 0.86, 1.2], "900 K": [0.93, 0.94, 0.98, 1.3]}, "seebeck_mass_in_electron_masses": {"300 K": [0.76, 0.76, 0.79, 1.8], "600 K": [0.85, 0.85, 0.91, 1.6], "900 K": [1.0, 1.0, 1.1, 1.6]}, "highest_power_factor_over_relaxation_time_1e10_W_per_m_K2_s": {"300 K": 7.0, "600 K": 21, "900 K": 35}, "doping_at_that_power_factor_per_cm3": {"300 K": 1e+21, "600 K": 1e+21, "900 K": 1e+21}, "seebeck_coefficient_at_that_power_factor_microvolt_per_K": {"300 K": -52, "600 K": -92, "900 K": -125}, "with_a_coefficient_of_at_least_100_microvolt_per_K": {"highest_power_factor_over_relaxation_time_1e10_W_per_m_K2_s": {"300 K": 3.8, "600 K": 19}, "doping_at_that_power_factor_per_cm3": {"300 K": 6e+19, "600 K": 7e+20}, "seebeck_coefficient_at_that_power_factor_microvolt_per_K": {"300 K": -128, "600 K": -101}}, "gap_of_these_bands_eV": 4.33}, "structure": {"cell": {"a": 3.705, "c": 8.156}, "sites": [["Dy", "2d", "1/3", "2/3", 0.3229], ["C", "1a", 0, 0, 0], ["O", "2d", "1/3", "2/3", 0.6026], ["N", "2c", 0, 0, 0.1504]], "relaxed_in": "r²SCAN", "starting_structure": "a calculated one from the Materials Project"}, "ground_state": {"method": "r²SCAN", "program": "our DFT code", "energy_above_hull_meV_per_atom": 0, "magnetic_order_without_4f_moments": "none"}, "notes_on_the_results": {"notes": ["The bands have a gap of 4.33 eV, against a gap of 4.36 eV without spin–orbit coupling. The 4f electrons of Dy are held in the core. That leaves out their moments, which would scatter the carriers, and their levels, which may lie in the gap and trap them.", "Within 0.3 eV of their bottom, the conduction bands have minima at Γ (one valley) and at K (2 valleys, 0.28 eV higher). Valleys with a barrier of under 15 meV between them count as one. Where two bands cross, the interpolation can make the crossing look like a valley.", "The sums count the calculated bands' states within 1.2 eV of the band edges, with BoltzTraP2's limit on the Fermi function's argument (fd._FD_XMAX) set to 60. For the second set, our script finds the mean squared velocity at each energy in bins of 0.005 meV, on up to eight randomly shifted k-meshes.", "BoltzTraP2 interpolated the bands from 477 k-points that symmetry leaves distinct, and misses further points near the edges by about 1 meV. The crystal's lattice planes lie up to 8.2 Å apart, so each k-point near a band edge was put on a line of 20 across the zone, at right angles to those planes. As a check, the sums were repeated with lines of half as many, and with a Fourier series that is smoother from one line to the next, each time with other random shifts. That changes the given tables of Seebeck coefficients and conductivities by 1% or less, with a coefficient's size taken as at least 86 μV/K and at most 500.", "The highest power factor is sought among the dopings of 10¹⁷ to 10²¹ per cm³ that give the coefficient the carriers' own sign, and leave the Fermi level within 0.5 eV of the gap. At 300, 600 and 900 K it is still rising at one of those limits. At 300 and 600 K its coefficient is under 100 μV/K in size, so the carriers' own conduction of heat would leave a poor thermoelectric."]}, "run_times": {"this_property": ["VASP, r²SCAN single point, 2 runs (7 atoms): 21 s (75 k-points, light settings) and 57 s (243 k-points) on 4 vCPUs.", "VASP, r²SCAN single point with band energies (7 atoms, 108 k-points, bands at 103 k-points): 2.4 min on 4 vCPUs (AMD EPYC).", "VASP, r²SCAN+SOC single point with band energies, 4 runs (7 atoms, 108 k-points): from 3.7 min (bands at 58 k-points) to 8.8 min (bands at 172 k-points) on 16 vCPUs, summing to 27 min.", "BoltzTraP2, band interpolation and Boltzmann transport, 3 runs (7 atoms, 5 bands): from 35 s (242 irreducible k-points) to 54 s (477 irreducible k-points) on 4 vCPUs (AMD EPYC), summing to 2.3 min.", "BoltzTraP2, band interpolation and search for valleys (7 atoms, 5 bands, 138 irreducible k-points): 2 s on 4 vCPUs (AMD EPYC).", "Together these used 7.7 vCPU-hours."]}}